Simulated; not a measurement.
{"formula": "PdPtAu2", "space_group": "R3m", "property": "band gap", "method": {"name": "HSE06, without phonons or spin–orbit coupling", "program": "dft", "known_error": "In our tests HSE06 closed several narrow gaps, of up to 0.3 eV, and an optical one of 0.75 eV. A zero can also be false where the real crystal has a lower symmetry."}, "structure": {"cell": {"a": 2.823, "c": 28.283}, "sites": [["Pd", "3a", 0, 0, 0], ["Pt", "3a", 0, 0, 0.1672], ["Au", "3a", 0, 0, 0.5844], ["Au", "3a", 0, 0, 0.7495]], "relaxed_in": "r²SCAN", "starting_structure": "a calculated one from the Alexandria database"}, "values": {"band_gap_eV": 0.0, "band_gap_with_spin_orbit_eV": null}, "ground_state": {"method": "r²SCAN", "program": "dft", "energy_above_hull_meV_per_atom": 67, "band_gap_eV": 0.0, "band_gap_with_spin_orbit_eV": 0.0, "magnetic_order": "none"}, "notes_on_the_results": {"notes": ["HSE06 with spin–orbit coupling wasn't run, since so plain a metal would have no gap with it either."]}, "run_times": {"this_property": ["HSE06 single point with band energies (4 atoms, 256 k-points, bands at 7 k-points): 42 s on 16 vCPUs (Intel Xeon)."]}}